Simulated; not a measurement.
{"formula": "SrWMnP2", "space_group": "I-4m2", "property": "relaxed structure and formation energy", "method": {"name": "r²SCAN", "program": "dft", "known_error": "On magnetic metals in our tests, it missed measured formation enthalpies by 0.08 eV per atom and volumes by 2% on average. Its competing phases and elements may have used any of our builds. Put on one zero, their energies agreed within 0.13 meV per atom in nine of ten, but about one magnetic run in fifty ended in another state."}, "notes": ["A learned potential took the relaxation's first steps, and DFT finished it. No distortion of lower symmetry was looked for, except any that an order of spins or orbitals brings, so the crystal may be unstable against one.", "The values with spin–orbit coupling rest on a further run, with no atom moved and the spins started along c. All the others leave it out.", "The hull is built from a list of measured and predicted phases of these elements, in the same method. Most of those were relaxed by a learned potential and then loosely by DFT, which in a few left the potential's cell as it was.", "In our tests the cohesive energies of 22 transition metals missed by 0.4 eV per atom on average, and a compound carries its elements' errors in proportion.", "The states at the Fermi level are averaged over about 0.1 eV.", "Our list of phases has no other structure of this formula, so none was compared.", "r²SCAN can give a metal moments that are too large, or that the real one lacks, and can choose the wrong order."], "structure": {"cell": {"a": 3.915, "c": 12.518}, "sites": [["Sr", "2a", 0, 0, 0], ["W", "2c", 0, 0.5, 0.25], ["Mn", "2d", 0, 0.5, 0.75], ["P", "4e", 0, 0, 0.3614]], "relaxed_in": "r²SCAN", "before_relaxation": {"source": "a calculated one from the Alexandria database", "space_group": "I-4m2", "cell": {"a": 3.924, "c": 12.366}, "sites": [["Sr", "2a", 0, 0, 0], ["W", "2c", 0, 0.5, 0.25], ["Mn", "2d", 0, 0.5, 0.75], ["P", "4e", 0, 0, 0.3622]]}}, "values": {"formation_energy_eV_per_atom": -0.717, "energy_above_hull_meV_per_atom": 119, "cohesive_energy_eV_per_atom": 4.67, "band_gap_eV": 0.0, "states_at_fermi_level_per_eV_per_atom": 0.54, "unenhanced_sommerfeld_coefficient_mJ_per_K2_per_mol_of_atoms": 1.27, "density_g_per_cm3": 6.72, "volume_Å3_per_atom": 19.19, "magnetic_order": "ferromagnetic", "kind_of_order_is_decided_in_this_method": true, "net_moment_μB_per_formula_unit": 3.05, "formation_energy_with_spin_orbit_eV_per_atom": -0.708, "band_gap_with_spin_orbit_eV": 0.0, "states_at_fermi_level_with_spin_orbit_per_eV_per_atom": 0.55, "dimensions_of_bonding": 3, "is_polar": false, "nearest_neighbours_Å": {"Mn–P": 2.4, "W–P": 2.4, "Sr–P": 3.27}, "neighbours": {"Sr": "8 P at 3.27 Å [SrP₈ cube]", "W": "4 P at 2.40 Å and 4 Mn at 2.77 Å [WP₄ tetrahedron]", "Mn": "4 P at 2.40 Å and 4 W at 2.77 Å [MnP₄ tetrahedron]", "P": "2 W at 2.40 Å, 2 Mn at 2.40 Å and 4 Sr at 3.27 Å"}, "shortest_distances_of_other_pairs_Å": {"Sr–W": 3.69, "Sr–Mn": 3.69, "Sr–Sr": 3.92, "W–W": 3.92, "Mn–Mn": 3.92}, "lowest_mixture_of_other_formulas": [{"formula": "Sr2MnP2", "space_group": "Ibam", "share_of_atoms": 0.333, "formation_energy_eV_per_atom": -1.17, "structure_is_from": "our own calculations"}, {"formula": "SrMn2P2", "space_group": "I4/mmm", "share_of_atoms": 0.333, "formation_energy_eV_per_atom": -0.997, "structure_is_by_analogy": true}, {"formula": "WP", "space_group": "P-6m2", "share_of_atoms": 0.267, "formation_energy_eV_per_atom": -0.426, "structure_is_by_analogy": true}, {"formula": "W", "share_of_atoms": 0.067}], "energy_above_that_mixture_meV_per_atom": 119}, "notes_on_the_results": {"notes": ["Through its 8 P, Sr shares faces with 4 Sr, edges with 4 Sr, 4 W and 4 Mn, and corners with 8 W and 8 Mn. Through its 4 P, W shares edges with 4 Sr and 4 Mn, and corners with 8 Sr and 4 W (W–P–W 109°). Through its 4 P, Mn shares edges with 4 Sr and 4 W, and corners with 8 Sr and 4 Mn (Mn–P–Mn 109°).", "The formation energy is relative to fcc Sr (ferromagnetic in r²SCAN, unlike the real metal; the moments lower that metal by about 8 meV per Sr atom), bcc W, antiferromagnetic δ-Mn (lower in r²SCAN than its usual form) and black P (measured enthalpies usually start from red P or else from white P, which lies higher)."]}, "run_times": {"relaxation_and_ground_state": ["The learned potential PET-OMat, first guess at the structure, which DFT may not use (5 atoms): 13 s on 4 vCPUs (AMD EPYC).", "r²SCAN single point, 8 runs (spin-polarised): from 6 s (5 atoms, 100 k-points) to 30 s (10 atoms, 200 k-points, light settings) on 4 vCPUs, summing to 2.1 min.", "r²SCAN single point, 4 runs (spin-polarised): from 11 s (20 atoms, 98 k-points, light settings) to 16 s (20 atoms, 256 k-points) on 16 vCPUs (AMD EPYC), summing to 51 s.", "r²SCAN relaxation (5 atoms, 400 k-points, spin-polarised, 5 steps): 20 s on 4 vCPUs (AMD EPYC).", "r²SCAN single point with band energies (5 atoms, 1,024 k-points, bands at 210 k-points, spin-polarised): 11 s on 16 vCPUs (AMD EPYC).", "r²SCAN single point with density of states (5 atoms, 243 k-points, 1,944-point k-mesh for the density of states, spin-polarised): 23 s on 4 vCPUs (Intel Xeon).", "r²SCAN+SOC single point with density of states (5 atoms, 243 k-points, 1,944-point k-mesh for the density of states): 14 s on 16 vCPUs (AMD EPYC).", "Together these used 32 vCPU-minutes."]}}